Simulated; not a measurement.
{"formula": "SrCr10O15", "space_group": "Cmce", "property": "orbital make-up of the electronic states", "method": {"name": "r²SCAN+U (U = 1 eV on Cr), with Löwdin's projections of the states", "program": "our DFT code", "known_error": "In our tests on eleven compounds of Cr to Ni, VASP's U, which acts on other orbitals than our DFT code's, gave the d states 1 to 9 points more of the valence edge, in one made the lowest empty state another band's, and moved the d states' centre up by up to 0.4 eV and the anion's p down by up to 0.6 in the five where those were compared, while another choice of orbitals often changes a share by 10 to 60% of itself."}, "notes": ["Our DFT code projects the states on free atoms' orbitals, made orthogonal by Löwdin's method, and our own script averages over energy, so counts and shares are approximate.", "A shell's centre is the mean energy of the middle 80% of its filled states, over all its element's atoms, and its marks are the means around their 10% and 90% points. Its count includes its share of the bonds, so a formally empty shell has one too.", "What a shell has below the lowest energy that is counted, as in the 2s bands of N, O and F, is left out, so its count can be short.", "Energies are from the valence-band top, and states are counted down to −12 eV. A shell may have gaps between its marks, so its centre is a mean and needn't be a level. Weight in a distant band can pull a mark far out, and the centre too.", "The U lowers the filled states of the shell that it acts on and raises the empty ones, so these figures depend on its size.", "The shares of the highest filled and the lowest empty state are means over any states that are degenerate with them. Those within 0.3 eV can differ, since a flatter band nearby can outweigh that state.", "The rest of the states lies in shells that aren't named, such as most elements' outer s, or in no orbital, as between the atoms. Most metals' empty p shells aren't projected on, so their neighbours' counts and shares take in part of that weight.", "The empty d shell of Sr is projected on for the shares, and not for the counts.", "The d shell of Sr is wide enough to take in part of the neighbours' states, so its weight in the filled states can be too high.", "The remaining notes are on the crystal's structure and ground state.", "In our tests on oxides, the gap in r²SCAN with a U missed measured ones by 0.5 eV on average, and was about as often too wide as too narrow.", "r²SCAN+U can choose the wrong magnetic order, or give one to a crystal that really has none."], "caution": "The crystal's structure or ground state is in some doubt; see the notes after the results.", "values": {"filled_shells": {"Cr 3d": {"electrons_per_atom": 4.2, "centre_eV": -4.39, "lower_mark_eV": -7.8, "upper_mark_eV": -2.2}, "O 2p": {"electrons_per_atom": 5.0, "centre_eV": -6.19, "lower_mark_eV": -8.1, "upper_mark_eV": -3.7}}, "shares_within_0.3_eV_of_the_valence_band_top_percent": {"Cr 3d": 77, "O 2p": 13, "the rest": 10}, "shares_within_0.3_eV_of_the_conduction_band_bottom_percent": {"Cr 3d": 77, "O 2p": 14, "the rest": 9}, "shares_of_the_highest_filled_state_percent": {"Cr 3d": 75, "O 2p": 14, "Sr 4d": 1, "the rest": 10}, "shares_of_the_lowest_empty_state_percent": {"Cr 3d": 79, "O 2p": 12, "the rest": 9}}, "structure": {"cell": {"a": 11.47, "b": 10.147, "c": 9.369}, "sites": [["Sr", "4a", 0, 0, 0], ["Cr", "8f", 0, 0.1844, 0.3655], ["Cr", "16g", 0.1262, 0.0824, 0.6444], ["Cr", "16g", 0.2452, 0.1644, 0.1161], ["O", "4b", 0.5, 0, 0], ["O", "8d", 0.2533, 0, 0], ["O", "8e", 0.25, 0.3166, 0.25], ["O", "8f", 0, 0.1409, 0.7666], ["O", "16g", 0.1284, 0.2365, 0.5055], ["O", "16g", 0.1299, 0.0922, 0.2562]], "relaxed_in": "r²SCAN+U (U = 1 eV on Cr)", "starting_structure": "a measured one from the Crystallography Open Database"}, "ground_state": {"method": "r²SCAN+U", "program": "our DFT code", "energy_above_hull_meV_per_atom": 65, "magnetic_order": "antiferromagnetic"}, "notes_on_the_results": {"notes": ["The remaining notes are on the crystal's structure and ground state.", "The lowest calculated mixture of competing phases rests on the fitted energy of Cr, with which that metal's compounds are usually off by 0.1 eV for each of its atoms, and seldom by over 0.3. Alloys and other metal-rich compounds of Cr are left out in r²SCAN+U, and one of them might lower the mixture.", "In its magnetic order, a distortion strains the crystal by up to 0.4% and shifts atoms by up to 0.06 Å, which is averaged out in the structure that is given.", "The electrons with a U may settle in several states, and this is the lowest that a search found in this cell."]}, "run_times": {"this_property": ["Our DFT code, r²SCAN+U single point with density of states, 2 runs (104 atoms, 3×3×3 k-mesh, 180-point k-mesh for the density of states, spin-polarised): 35 min each on 16 vCPUs (AMD EPYC).", "Of these, the runs added for the analysis of the shells (methods run: r²SCAN+U) used 9.4 vCPU-hours.", "Of these, the runs added for the analysis of the band edges (methods run: r²SCAN+U) used 9.4 vCPU-hours.", "A calculation may also rest on runs that weren't added for it."]}}